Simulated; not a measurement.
{"formula": "Cr2Pt9Sb", "space_group": "P4/mmm", "property": "electric field gradients and quadrupole couplings", "method": {"name": "r²SCAN", "program": "dft", "known_error": "These runs use the DFT code's usual PAW data, as the ground state did."}, "notes": ["The gradients are for atoms at rest. Vzz is the tensor's principal value of largest size. A coupling is the size of eQVzz/h, for the isotope's tabulated quadrupole moment Q (Stone, IAEA, INDC(NDS)-0833, 2021). A site's number counts its element's sites in the structure's order.", "Spin–orbit coupling is left out, which can move the gradients at and beside Pt and Sb. In our tests it moved some heavy elements' by next to nothing, and Bi's in Bi₂Se₃ by over half.", "The gradients are those of the magnetic state, whose order, uneven filling of the orbitals or slight distortion can give a site a gradient or an asymmetry that the structure's symmetry forbids. Where it makes a site's atoms differ, the largest is given. An NQR line leaves out the hyperfine field of that order, which would split it.", "The remaining notes are on the crystal's structure and ground state.", "r²SCAN puts the magnetic metals Cr, Fe and Co too low in energy beside many of their compounds, so one that has been made can seem unstable, most of all where that element is among its competing phases.", "r²SCAN can give a metal moments that are too large, or that the real one lacks, and can choose the wrong order."], "caution": "Some of these results are doubtful; see the notes after them.", "structure": {"cell": {"a": 3.944, "c": 11.897}, "sites": [["Cr", "2g", 0, 0, 0.3421], ["Pt", "1c", 0.5, 0.5, 0], ["Pt", "2e", 0, 0.5, 0.5], ["Pt", "2h", 0.5, 0.5, 0.3377], ["Pt", "4i", 0, 0.5, 0.1763], ["Sb", "1a", 0, 0, 0]], "relaxed_in": "r²SCAN", "starting_structure": "a calculated one from the Alexandria database"}, "values": {"sites": {"Cr": {"Vzz_1e21_V_per_m2": -0.01}, "Pt1": {"Vzz_1e21_V_per_m2": -20.5, "asymmetry": 0.0, "Vzz_axis": "along c"}, "Pt2": {"Vzz_1e21_V_per_m2": -5.36, "asymmetry": 0.06, "Vzz_axis": "at right angles to c"}, "Pt3": {"Vzz_1e21_V_per_m2": -2.98, "asymmetry": 0.0, "Vzz_axis": "along c"}, "Pt4": {"Vzz_1e21_V_per_m2": -10.7, "asymmetry": 0.05, "Vzz_axis": "at right angles to c"}, "Sb": {"Vzz_1e21_V_per_m2": 3.48, "asymmetry": 0.0, "isotope": "121Sb", "quadrupole_coupling_size_MHz": 45.7, "highest_NQR_line_MHz": 13.7}}}, "ground_state": {"method": "r²SCAN", "program": "dft", "energy_above_hull_meV_per_atom": 36, "magnetic_order": "ferromagnetic", "kind_of_order_is_decided_in_this_method": false}, "notes_on_the_results": {"notes": ["By Löwdin's projections in the DFT code, Pt1's d orbitals hold 9.10 electrons, and dxy + dx²−y² − (dxz + dyz)/2 − dz² is −0.03, with z along the axis of Vzz; Pt2's d orbitals hold 8.95 electrons, and dxy + dx²−y² − (dxz + dyz)/2 − dz² is +0.04, with z along the axis of Vzz; Pt4's d orbitals hold 9.03 electrons, and dxy + dx²−y² − (dxz + dyz)/2 − dz² is +0.04, with z along the axis of Vzz. These counts move charge from anions to cations, so they compare only between sites with like neighbours, and to about 0.03 electron. A positive imbalance makes Vzz more positive, but uneven p orbitals, which aren't counted, often outweigh it.", "The gradient at Pt1, Pt2, Pt3 and Pt4 is what is left of large parts that cancel.", "At Cr and Sb, a coarser mesh of k-points may change the gradient by up to a quarter, or by 0.04 × 10²¹ V/m² where it is small.", "We haven't compared a gradient at Pt1, Pt2, Pt3 and Pt4 with measurement, so the known error doesn't cover it.", "At Cr the asymmetry comes out as 0.00, and 53Cr's coupling and highest NQR line as 0.042 and 0.021 MHz. Only Vzz is given as a value, and it shows only that the gradient is near zero, since in a metal so small a one may be mostly the k-mesh's noise.", "The remaining notes are on the crystal's structure and ground state.", "The magnetic order is undecided, since the lowest states are too close to rank with confidence."]}, "run_times": {"this_property": ["r²SCAN single point with electric field gradients (12 atoms, 1,014 k-points, spin-polarised): 38 s on 16 vCPUs (Intel Xeon).", "r²SCAN single point with electric field gradients on a coarser k-mesh as a check (12 atoms, 486 k-points, spin-polarised): 2.0 min on 4 vCPUs (Intel Xeon).", "r²SCAN single point (12 atoms, 648 k-points, spin-polarised): 22 s on 16 vCPUs (AMD EPYC).", "Together these used 24 vCPU-minutes."]}}